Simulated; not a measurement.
{"formula": "C16H12N2S3", "space_group": "P-1", "property": "refractive index and optical absorption", "method": {"name": "r²SCAN+rVV10 by independent particles, moved to HSE06's gap, without excitons, local fields, phonons or spin–orbit coupling", "program": "dft", "known_error": "In our tests on three crystals of molecules or rare-gas atoms the refractive index was 6 to 9% too high, partly because their relaxed cells are denser than the measured ones."}, "notes": ["Local fields, which are strong in a molecule or a molecular ion, would lower the index most along its bonds, and can halve the birefringence.", "The onsets rest on HSE06's gap, which is too narrow in such crystals, and leave out excitons, which lower a real edge and so take back much of that error, or reverse it. In our two tests, that gap lay 0.3 and 0.4 eV above the measured edge of absorption.", "Coordinates of k are in the reciprocal axes of the conventional cell.", "The remaining notes are on the crystal's structure and ground state.", "In a crystal of molecules, the gap in r²SCAN+rVV10 was typically 35 to 45% narrower than by G₀W₀ in our tests."], "values": {"refractive_index_at_long_wavelengths": 1.91, "electronic_permittivity": 3.63, "refractive_index_at_589_nm": 1.97, "refractive_index_at_589_nm_by_polarisation": {"at 33° from b": 1.71, "at 21° from a": 2.02, "at 13° from c": 2.15}, "birefringence_at_long_wavelengths": 0.379, "birefringence_at_589_nm": 0.435, "abbe_number": 19, "onset_of_direct_absorption_at_1_per_μm_eV": 4.28, "onset_above_band_gap_eV": 0.09, "onset_of_direct_absorption_at_10_per_μm_eV": 4.52, "direct_absorption_at_589_nm_per_μm": 0, "efficiency_of_an_ideal_solar_cell_0.5_μm_thick_by_direct_absorption_percent": 0.0}, "structure": {"cell": {"a": 6.327, "b": 7.81, "c": 15.27, "alpha": 77.96, "beta": 88.98, "gamma": 74.43}, "sites": [["C", "2i", 0.0216, 0.2097, 0.0171], ["C", "2i", 0.0281, 0.2871, 0.0912], ["C", "2i", 0.0768, 0.6179, 0.7849], ["C", "2i", 0.0958, 0.2019, 0.4181], ["C", "2i", 0.1953, 0.1973, 0.96], ["C", "2i", 0.2097, 0.3516, 0.1062], ["C", "2i", 0.2199, 0.5742, 0.7095], ["C", "2i", 0.2438, 0.1865, 0.4953], ["C", "2i", 0.282, 0.8431, 0.2658], ["C", "2i", 0.2997, 0.7685, 0.3571], ["C", "2i", 0.3758, 0.2595, 0.9764], ["C", "2i", 0.3768, 0.1183, 0.6343], ["C", "2i", 0.386, 0.3359, 0.05], ["C", "2i", 0.397, 0.0452, 0.7265], ["C", "2i", 0.4325, 0.9341, 0.2244], ["C", "2i", 0.4708, 0.7887, 0.4065], ["H", "2i", 0.0098, 0.889, 0.5642], ["H", "2i", 0.1182, 0.8392, 0.9946], ["H", "2i", 0.1491, 0.8303, 0.226], ["H", "2i", 0.1896, 0.169, 0.3601], ["H", "2i", 0.1923, 0.1381, 0.9019], ["H", "2i", 0.1826, 0.6988, 0.3885], ["H", "2i", 0.2828, 0.9717, 0.758], ["H", "2i", 0.3165, 0.6727, 0.6927], ["H", "2i", 0.3352, 0.4389, 0.7297], ["H", "2i", 0.4139, 0.9912, 0.1531], ["H", "2i", 0.51, 0.2476, 0.9309], ["H", "2i", 0.4715, 0.6215, 0.9354], ["N", "2i", 0.1291, 0.6953, 0.8452], ["N", "2i", 0.218, 0.1077, 0.5768], ["S", "2i", 0.0724, 0.5626, 0.6119], ["S", "2i", 0.1744, 0.438, 0.2025], ["S", "2i", 0.4636, 0.2849, 0.48]], "relaxed_in": "r²SCAN+rVV10", "starting_structure": "a measured one from the Crystallography Open Database"}, "ground_state": {"method": "r²SCAN+rVV10", "program": "dft", "energy_above_hull_meV_per_atom": 194, "magnetic_order": "none"}, "notes_on_the_results": {"notes": ["Every transition is moved up by 0.81 eV, which makes the least direct gap 4.20 eV, as in HSE06. That is also its band gap, to within 0.02 eV.", "The transition across r²SCAN+rVV10's least direct gap, at the zone-boundary point k = (0, 0.5, 0), is forbidden or nearly so: its Kane energy 2|p|²/m is under 0.01 eV. The first transition at that point whose mean Kane energy is 1 eV or more lies 0.61 eV higher.", "Some polarisation reaches 1 per μm at 4.25 eV, and at 4.47 eV all of them do, a spread of 0.22 eV. The first polarisation lies at 34° from c and the last at 38° from b, 88° apart.", "Up to 11 eV, the mean ε₂, smoothed by 0.1 eV, has 5 peaks, of which the lowest in energy and the most prominent are 7.0 at 4.9 eV, 4.5 at 5.7 eV, 2.5 at 6.5 eV and 2.0 at 7.2 eV."]}, "run_times": {"this_property": ["HSE06 single point with band energies (66 atoms, 12 k-points, bands at 7 k-points): 32 s on 32 vCPUs (Intel Xeon).", "r²SCAN+rVV10 single point with independent-particle optics (66 atoms, 30 k-points, 271 bands, k·p interpolation between the k-points): 56 s on 16 vCPUs (AMD EPYC).", "r²SCAN+rVV10 single point with independent-particle optics (66 atoms, 30 k-points, 1 k-point for the optics, 95 empty bands): 46 s on 16 vCPUs (AMD EPYC).", "Together these used 44 vCPU-minutes."]}}